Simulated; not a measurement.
{"formula": "AuS3Br", "space_group": "P1", "property": "relaxed structure and formation energy", "method": {"name": "r²SCAN+rVV10", "program": "our DFT code", "known_error": "On crystals of molecules or chains in our tests, it missed measured formation enthalpies by 0.07 eV per atom and volumes by 3% on average. Its competing phases and elements may have used any of our builds. Put on one zero, their energies agreed within 0.13 meV per atom in nine of ten, but about one magnetic run in fifty ended in another state."}, "notes": ["A learned potential took the relaxation's first steps, and DFT finished it. No distortion of lower symmetry was looked for, except any that an order of spins or orbitals brings, so the crystal may be unstable against one.", "The values with spin–orbit coupling rest on a further run, with no atom moved. All the others leave it out. In our tests on six compounds, our DFT code and VASP differed by 0.01 eV per atom on average in the coupling's effect on the formation energy.", "The hull is built from a list of measured and predicted phases of these elements, in the same method. Most of those were relaxed by a learned potential and then loosely by DFT, which in a few left the potential's cell as it was.", "In our tests the cohesive energies of 22 transition metals missed by 0.4 eV per atom on average, and a compound carries its elements' errors in proportion.", "A label such as S1 counts that element's sites, in the structure's order.", "The formation energy is relative to fcc Au, orthorhombic S₈ and solid Br₂.", "Our list of phases has no other structure of this formula, so none was compared.", "In our tests on compounds of Rh, Ir, Pd, Pt or Au with oxygen or a halogen, the gap in r²SCAN+rVV10 was typically 30 to 50% narrower than HSE06's, which may itself be too wide."], "caution": "Some of these results are doubtful; see the notes after them.", "values": {"formation_energy_eV_per_atom": 0.006, "energy_above_hull_meV_per_atom": 86, "cohesive_energy_eV_per_atom": 2.9, "band_gap_eV": 1.81, "gap_is_direct": false, "least_direct_gap_eV": 2.21, "density_g_per_cm3": 4.8, "volume_Å3_per_atom": 25.8, "magnetic_order": "none", "formation_energy_with_spin_orbit_eV_per_atom": 0.018, "band_gap_with_spin_orbit_eV": 1.74, "least_direct_gap_with_spin_orbit_eV": 2.12, "dimensions_of_bonding": 1, "is_polar": true, "nearest_neighbours_Å": {"S–S": 2.0, "Au–S": 2.26, "Au–Br": 2.42}, "neighbours": {"Au": "1 S at 2.26 Å and 2 Br at 2.42 and 3.37 Å [AuSBr₂, flat, with angles of 95, 97 and 168°; 3 more S at 3.30 to 3.46 Å]", "S1": "2 S at 2.00 and 2.15 Å (106° apart)", "S2": "2 S at 2.00 and 2.13 Å (101° apart)", "S3": "2 S at 2.13 and 2.15 Å and 1 Au at 2.26 Å", "Br": "2 Au at 2.42 and 3.37 Å (95° apart)"}, "lowest_mixture_of_other_formulas": [{"formula": "AuSBr", "space_group": "R-3", "share_of_atoms": 0.6, "formation_energy_eV_per_atom": -0.133, "structure_is_from": "our own calculations"}, {"formula": "S", "share_of_atoms": 0.4}], "energy_above_that_mixture_meV_per_atom": 86}, "structure": {"cell": {"a": 4.336, "b": 5.295, "c": 6.086, "alpha": 82.78, "beta": 73.31, "gamma": 74.83}, "sites": [["Au", "1a", 0, 0, 0], ["S", "1a", 0.425, 0.587, 0.5558], ["S", "1a", 0.6543, 0.8698, 0.5556], ["S", "1a", 0.942, 0.6994, 0.7911], ["Br", "1a", 0.1841, 0.266, 0.2095]], "relaxed_in": "r²SCAN+rVV10", "before_relaxation": {"source": "a calculated one from the Alexandria database", "space_group": "P1", "cell": {"a": 4.434, "b": 6.02, "c": 6.313, "alpha": 87.23, "beta": 84.21, "gamma": 72.31}, "sites": [["Au", "1a", 0, 0, 0], ["S", "1a", 0.3852, 0.6335, 0.5584], ["S", "1a", 0.6007, 0.8798, 0.5704], ["S", "1a", 0.9647, 0.7214, 0.7819], ["Br", "1a", 0.0687, 0.2706, 0.2468]]}}, "notes_on_the_results": {"notes": ["The crystal's relaxation moved far from the starting structure.", "Through its 1 S and 2 Br, Au shares corners with 2 Au (Au–Br–Au 95°).", "The strongest bonds, judged by their lengths, form chains, and the shortest contact between those is Au–S at 3.35 Å.", "No moments survive from a start with parallel spins.", "The band gap is indirect, from the zone-boundary point k = (0, 0, 0.5) to a point near k = (0.48, 0.34, 0.12). The least direct gap lies at a point near k = (0.46, 0.32, 0.06). Here k is in the reciprocal axes of the conventional cell."]}, "run_times": {"relaxation_and_ground_state": ["The learned potential PET-MAD, first guess at the structure, which DFT may not use (5 atoms): 13 s on 4 vCPUs (AMD EPYC).", "Our DFT code, r²SCAN+rVV10 single point, 2 runs (5 atoms): 9 s (48 k-points) and 16 s (60 k-points, spin-polarised) on 4 vCPUs (Intel Xeon).", "Our DFT code, r²SCAN+rVV10 relaxation, 2 runs (5 atoms): 34 s (60 k-points, 11 steps) and 34 s (80 k-points, 8 steps) on 4 vCPUs (Intel Xeon).", "Our DFT code, r²SCAN+rVV10 relaxation (5 atoms, 315 k-points, 4 steps): 7 s on 16 vCPUs (AMD EPYC).", "Our DFT code, r²SCAN+rVV10 single point with band energies (5 atoms, 80 k-points, bands at 246 k-points): 5 s on 16 vCPUs (AMD EPYC).", "Our DFT code, r²SCAN+rVV10 single point with band energies, 2 runs (5 atoms, 80 k-points, bands at 30 k-points): 12 to 16 s each on 4 vCPUs (Intel Xeon).", "Our DFT code, r²SCAN+rVV10+SOC single point with band energies (5 atoms, 48 k-points, bands at 15 k-points): 11 s on 16 vCPUs (Intel Xeon).", "Together these used 15 vCPU-minutes."]}}